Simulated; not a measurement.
{"formula": "AgScSnSe3", "space_group": "Pnma", "property": "band gap", "method": {"name": "HSE06, without phonons or spin–orbit coupling, but for the values that name the coupling", "program": "dft", "known_error": "In our tests on 80 compounds of Cu or Ag, HSE06 missed the measured gap by 0.35 eV on average, and was usually too narrow."}, "notes": ["HSE06's band edges were sought on its k-mesh, at points where the ground state's bands lie at or near their edges, and where its own levels pointed to a narrower gap. So a place that symmetry doesn't fix is usually taken from those bands, and is only rough.", "The change that spin–orbit coupling makes to the gap is from HSE06 made self-consistent with it.", "Coordinates of k are in the reciprocal axes of the conventional cell."], "structure": {"cell": {"a": 12.485, "b": 3.839, "c": 12.303}, "sites": [["Ag", "4c", 0.1932, 0.25, 0.0984], ["Sc", "4c", 0.4843, 0.25, 0.8537], ["Sn", "4c", 0.3236, 0.25, 0.4152], ["Se", "4c", 0.0101, 0.25, 0.1937], ["Se", "4c", 0.2679, 0.25, 0.7894], ["Se", "4c", 0.3953, 0.25, 0.0528]], "relaxed_in": "r²SCAN+rVV10", "starting_structure": "a calculated one from the Open Quantum Materials Database"}, "values": {"band_gap_eV": 1.34, "gap_type": "indirect", "valence_top_at": "near k = (0.33, 0, 0)", "conduction_bottom_at": "near k = (0, 0.43, 0)", "least_direct_gap_eV": 1.63, "least_direct_gap_at": "near k = (0.22, 0, 0)", "band_gap_with_spin_orbit_eV": 1.32, "least_direct_gap_with_spin_orbit_eV": 1.62}, "ground_state": {"method": "r²SCAN+rVV10", "program": "dft", "energy_above_hull_meV_per_atom": 87, "band_gap_eV": 0.99, "band_gap_with_spin_orbit_eV": 0.98, "magnetic_order": "none"}, "run_times": {"this_property": ["HSE06 single point with band energies (24 atoms, 32 k-points, bands at 5 k-points): 43 s on 32 vCPUs (AMD EPYC).", "HSE06 single point with band energies (24 atoms, 6 k-points, bands at 3 k-points): 37 s on 16 vCPUs (Intel Xeon).", "HSE06 single point (24 atoms, 32 k-points): 35 s on 32 vCPUs (Intel Xeon).", "HSE06+SOC single point with band energies (24 atoms, 6 k-points, bands at 3 k-points): 2.8 min on 32 vCPUs (Intel Xeon).", "Together these used 2.4 vCPU-hours."]}}